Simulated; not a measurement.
{"formula": "ZnMnF4", "space_group": "C2/c", "property": "relaxed structure and formation energy", "method": {"name": "r²SCAN+U (U = 1.7 eV on Mn)", "program": "dft", "known_error": "On oxides and halides with a U in our tests, it missed measured formation enthalpies by 0.03 eV per atom and volumes by 1% on average. Its competing phases and elements may have used any of our builds. Put on one zero, their energies agreed within 0.13 meV per atom in nine of ten, but about one magnetic run in fifty ended in another state."}, "notes": ["A learned potential took the relaxation's first steps, and DFT finished it. No distortion of lower symmetry was looked for, except any that an order of spins or orbitals brings, so the crystal may be unstable against one.", "The hull is built from a list of measured and predicted phases of these elements, in the same method. Most of those were relaxed by a learned potential and then loosely by DFT, which in a few left the potential's cell as it was.", "The energies of the metals with a U, and of O₂, F₂ and Cl₂, each have a shift that is fitted to measured formation enthalpies.", "In our tests on fluorides of Cr and Co, the method favoured the metal's higher valence by about 0.2 eV per metal atom, which bears on the energy above the hull.", "A label such as F1 counts that element's sites, in the structure's order.", "The formation energy is relative to hcp Zn, Mn's fitted energy and F₂'s fitted energy.", "In our tests on five chlorides and bromides, the gap in r²SCAN with a U was up to 1.5 eV too narrow. We have tested no fluoride, whose gap may be several eV too narrow.", "r²SCAN+U can choose the wrong magnetic order, or give one to a crystal that really has none."], "values": {"formation_energy_eV_per_atom": -2.729, "energy_above_hull_meV_per_atom": 50, "band_gap_eV": 3.36, "gap_is_direct": false, "least_direct_gap_eV": 3.59, "density_g_per_cm3": 4.68, "volume_Å3_per_atom": 11.6, "magnetic_order": "antiferromagnetic", "kind_of_order_is_decided_in_this_method": true, "net_moment_μB_per_formula_unit": 0.0, "dimensions_of_bonding": 3, "is_polar": false, "nearest_neighbours_Å": {"Zn–F": 1.96, "Mn–F": 2.09}, "neighbours": {"Zn": "6 F (2 at 1.96, 2 at 2.07 and 2 at 2.11 Å) [ZnF₆ octahedron, angles 73 to 108°]", "Mn": "8 F (6 at 2.09 to 2.31 and 2 at 2.60 Å) [distorted MnF₈ cube]", "F1": "2 Zn at 2.07 and 2.11 Å and 2 Mn at 2.09 and 2.60 Å", "F2": "1 Zn at 1.96 Å and 2 Mn at 2.17 and 2.31 Å"}, "shortest_distances_of_other_pairs_Å": {"Zn–Zn": 3.35, "Zn–Mn": 3.47, "Mn–Mn": 3.68}, "lowest_mixture_of_other_formulas": [{"formula": "MnF2", "space_group": "P4_2/mnm", "share_of_atoms": 0.5, "formation_energy_eV_per_atom": -2.953, "structure_is_from": "the Materials Project"}, {"formula": "ZnF2", "space_group": "P4_2/mnm", "share_of_atoms": 0.5, "formation_energy_eV_per_atom": -2.605, "structure_is_from": "the Materials Project"}], "energy_above_that_mixture_meV_per_atom": 50}, "structure": {"cell": {"a": 11.103, "b": 5.286, "c": 5.118, "beta": 112.08}, "sites": [["Zn", "4e", 0, 0.2046, 0.25], ["Mn", "4c", 0.25, 0.25, 0], ["F", "8f", 0.1116, 0.0738, 0.6484], ["F", "8f", 0.1366, 0.4216, 0.2167]], "relaxed_in": "r²SCAN+U (U = 1.7 eV on Mn)", "before_relaxation": {"source": "a calculated one from the Alexandria database", "space_group": "C2/c", "cell": {"a": 11.304, "b": 5.404, "c": 5.206, "beta": 112.23}, "sites": [["Zn", "4e", 0, 0.2033, 0.25], ["Mn", "4c", 0.25, 0.25, 0], ["F", "8f", 0.1097, 0.0793, 0.6542], ["F", "8f", 0.1388, 0.4154, 0.2196]]}}, "notes_on_the_results": {"notes": ["Through its 6 F, Zn shares edges with 2 Zn and 4 Mn, and corners with 4 Mn. Through its 8 F, Mn shares edges with 4 Zn and 4 Mn, and corners with 4 Zn.", "Another structure of this formula, one from Alexandria in space group P2_1/c, lies 47 meV per atom below the crystal. That structure has a formation energy of −2.776 eV per atom and 12.3 Å³ per atom, and is listed with 12 atoms in its primitive cell. On its own mesh of k-points, that structure's gap is 3.2 eV in r²SCAN+U (a full calculation may find another magnetic order, and a gap that differs by about 1 eV).", "Occupations of the d shells' natural orbitals, out of 1 for each spin, with U = 1.7 eV on Mn: Mn, majority 1.00 × 4, 0.99 and minority 0.07, 0.05, 0.03, 0.02 × 2.", "The band gap is indirect, from the zone-boundary point k = (1, 0, 0) to Γ. The least direct gap lies at Γ. Here k is in the reciprocal axes of the conventional cell."]}, "run_times": {"relaxation_and_ground_state": ["The learned potential PET-OMat, first guess at the structure, which DFT may not use (12 atoms): 8 s on 4 vCPUs (AMD EPYC).", "r²SCAN+U single point, 8 runs (spin-polarised): from 8 s (12 atoms, 48 k-points, light settings) to 19 s (24 atoms, 24 k-points, light settings) on 4 vCPUs (AMD EPYC), summing to 99 s.", "r²SCAN+U single point, 5 runs (spin-polarised): from 7 s (24 atoms, 24 k-points, light settings) to 14 s (12 atoms, 294 k-points) on 16 vCPUs (AMD EPYC), summing to 48 s.", "r²SCAN+U relaxation (12 atoms, 60 k-points, spin-polarised, 7 steps): 11 s on 16 vCPUs (AMD EPYC).", "r²SCAN+U single point with band energies, 2 runs (12 atoms, 294 k-points, spin-polarised): 10 s (bands at 31 k-points) and 23 s (bands at 198 k-points) on 16 vCPUs (AMD EPYC).", "Together these used 32 vCPU-minutes."]}}